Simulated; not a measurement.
{"formula": "TaVAl", "space_group": "Amm2", "property": "relaxed structure and formation energy", "method": {"name": "r²SCAN", "program": "dft", "known_error": "On magnetic metals in our tests, it missed measured formation enthalpies by 0.08 eV per atom and volumes by 2% on average. Its competing phases and elements may have used any of our builds. Put on one zero, their energies agreed within 0.13 meV per atom in nine of ten, but about one magnetic run in fifty ended in another state."}, "notes": ["A learned potential took the relaxation's first steps, and DFT finished it. No distortion of lower symmetry was looked for, except any that an order of spins or orbitals brings, so the crystal may be unstable against one.", "In our tests the cohesive energies of 22 transition metals missed by 0.4 eV per atom on average, and a compound carries its elements' errors in proportion.", "The states at the Fermi level are averaged over about 0.1 eV.", "A label such as Ta1 counts that element's sites, in the structure's order.", "The formation energy is relative to bcc Ta, bcc V and fcc Al."], "caution": "Some of these results are doubtful; see the notes after them.", "structure": {"cell": {"a": 8.363, "b": 5.039, "c": 8.748}, "sites": [["Ta", "4c", 0.1875, 0, 0], ["Ta", "4c", 0.3096, 0, 0.332], ["V", "2a", 0, 0, 0.4942], ["V", "2b", 0.5, 0, 0.8378], ["V", "4d", 0, 0.2375, 0.2573], ["Al", "4c", 0.2461, 0, 0.6707], ["Al", "4e", 0.5, 0.2447, 0.0828]], "relaxed_in": "r²SCAN", "before_relaxation": {"source": "a guess, made by putting other elements into another crystal's structure, and relaxing or resizing it with learned potentials", "space_group": "Amm2", "cell": {"a": 8.346, "b": 5.012, "c": 8.759}, "sites": [["Ta", "4c", 0.1871, 0, 0], ["Ta", "4c", 0.3118, 0, 0.334], ["V", "2a", 0, 0, 0.4991], ["V", "2b", 0.5, 0, 0.8386], ["V", "4d", 0, 0.2376, 0.2601], ["Al", "4c", 0.2477, 0, 0.6728], ["Al", "4e", 0.5, 0.2449, 0.0833]]}}, "values": {"formation_energy_eV_per_atom": -0.263, "energy_above_hull_meV_per_atom": 61, "cohesive_energy_eV_per_atom": 5.67, "band_gap_eV": 0.0, "states_at_fermi_level_per_eV_per_atom": 0.65, "unenhanced_sommerfeld_coefficient_mJ_per_K2_per_mol_of_atoms": 1.54, "density_g_per_cm3": 9.33, "volume_Å3_per_atom": 15.36, "magnetic_order": "antiferromagnetic", "kind_of_order_is_decided_in_this_method": true, "net_moment_μB_per_formula_unit": 0.0, "formation_energy_with_spin_orbit_eV_per_atom": -0.267, "band_gap_with_spin_orbit_eV": 0.0, "states_at_fermi_level_with_spin_orbit_per_eV_per_atom": 0.65, "dimensions_of_bonding": 3, "is_polar": true, "nearest_neighbours_Å": {"V–V": 2.39, "Al–Al": 2.47, "V–Al": 2.47, "Ta–Al": 2.92, "Ta–V": 2.93}, "neighbours": {"Ta1": "5 Al (1 at 2.92, 2 at 2.97 and 2 at 2.98 Å), 7 V (2 at 2.95, 3 at 2.97 and 2 at 2.99 Å) and 4 Ta (1 at 3.08, 2 at 3.09 and 1 at 3.14 Å)", "Ta2": "5 V (2 at 2.93, 1 at 2.95 and 2 at 2.98 Å), 7 Al at 2.94 to 3.01 Å and 4 Ta (1 at 3.08, 2 at 3.09 and 1 at 3.19 Å)", "V1 and V3": "4 V at 2.39 to 2.66 Å, 2 Al at 2.56 to 2.57 Å and 6 Ta at 2.93 to 2.99 Å [icosahedron]", "V2": "6 Al (2 at 2.47 and 4 at 2.58 Å) and 6 Ta (2 at 2.97 and 4 at 2.98 Å) [icosahedron]", "Al1": "4 V (2 at 2.56, 1 at 2.57 and 1 at 2.58 Å), 2 Al at 2.60 Å and 6 Ta at 2.92 to 3.01 Å [icosahedron]", "Al2": "4 Al (1 at 2.47, 1 at 2.57 and 2 at 2.60 Å), 2 V at 2.47 and 2.58 Å and 6 Ta (2 at 2.97, 2 at 2.98 and 2 at 3.00 Å) [icosahedron]"}, "lowest_mixture_of_other_formulas": [{"formula": "TaV2Al", "space_group": "Fm-3m", "share_of_atoms": 0.667, "formation_energy_eV_per_atom": -0.322, "structure_is_by_analogy": true}, {"formula": "Ta2Al", "space_group": "P4_2/mnm", "share_of_atoms": 0.2, "formation_energy_eV_per_atom": -0.302, "structure_is_from": "the Materials Project"}, {"formula": "TaAl3", "space_group": "I4/mmm", "share_of_atoms": 0.133, "formation_energy_eV_per_atom": -0.369, "structure_is_from": "the Materials Project"}], "energy_above_that_mixture_meV_per_atom": 61}, "notes_on_the_results": {"notes": ["The values with spin–orbit coupling rest on a further run, with no atom moved and the spins started along c. All the others leave it out. The coupling's change in the states at the Fermi level is only rough, above all near a band's edge, since its tetrahedra aren't corrected for the bands' curvature.", "The hull is built from a list of measured and predicted phases of these elements, in the same method. Most of those were relaxed by a learned potential and then loosely by DFT, which in a few left the potential's cell as it was. Where a further search of such a phase's structure and magnetic order ended lower and lowers the hull, that result counts.", "Another structure of this formula, one from Alexandria in space group Imma, lies 10 meV per atom above the crystal.", "The relaxed crystal is itself among the listed phases, one built by analogy with a form of TaZnAl.", "Only some starts reach its moments, and DFT often gives such a metal moments that the real one lacks, so this one's may not be real."]}, "run_times": {"relaxation_and_ground_state": ["The learned potential PET-OMat, first guess at the structure, which DFT may not use (12 atoms): 10 s on 4 vCPUs (AMD EPYC).", "r²SCAN single point, 8 runs (12 atoms): from 14 s (180 k-points, light settings) to 41 s (180 k-points, spin-polarised, light settings) on 4 vCPUs (Intel Xeon), summing to 3.5 min.", "r²SCAN single point, 7 runs: from 14 s (12 atoms, 500 k-points) to 84 s (24 atoms, 90 k-points, spin-polarised, light settings) on 16 vCPUs, summing to 4.5 min.", "r²SCAN relaxation, 5 runs (spin-polarised): from 34 s (12 atoms, 240 k-points, 5 steps) to 52 s (24 atoms, 120 k-points, 5 steps) on 16 vCPUs, summing to 3.5 min.", "r²SCAN single point with band energies (24 atoms, 240 k-points, bands at 136 k-points, spin-polarised): 1.7 min on 16 vCPUs (AMD EPYC).", "r²SCAN single point with density of states (24 atoms, 48 k-points, 384-point k-mesh for the density of states, spin-polarised): 41 s on 16 vCPUs (AMD EPYC).", "r²SCAN+SOC single point with density of states (24 atoms, 48 k-points, 384-point k-mesh for the density of states): 85 s on 16 vCPUs (AMD EPYC).", "Together these used 3.4 vCPU-hours."]}}